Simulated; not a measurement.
{"formula": "TlZnSnCl5", "space_group": "C2/c", "property": "electric field gradients and quadrupole couplings", "method": {"name": "r²SCAN+rVV10", "program": "dft", "known_error": "In our tests on 74 crystals, 83 quadrupole couplings of various elements lay typically 10% from the measured ones, and within 25% four times in five, though small ones can be far off."}, "notes": ["The gradients are for atoms at rest. Vzz is the tensor's principal value of largest size. A coupling is the size of eQVzz/h, for the isotope's tabulated quadrupole moment Q (Stone, IAEA, INDC(NDS)-0833, 2021). A site's number counts its element's sites in the structure's order.", "Spin–orbit coupling is left out, which can move the gradients at and beside Tl and Sn. In our tests it moved some heavy elements' by next to nothing, and Bi's in Bi₂Se₃ by over half.", "We haven't compared a gradient at Tl with measurement, so the known error doesn't cover it.", "The remaining notes are on the crystal's structure and ground state.", "Without spin–orbit coupling, the gap in r²SCAN+rVV10 of a halide of Tl or Pb is typically about 10% too narrow."], "structure": {"cell": {"a": 8.883, "b": 12.157, "c": 9.54, "beta": 113.84}, "sites": [["Tl", "4e", 0, 0.3561, 0.25], ["Zn", "4e", 0, 0.6842, 0.25], ["Sn", "4a", 0, 0, 0], ["Cl", "4e", 0, 0.1061, 0.25], ["Cl", "8f", 0.1264, 0.2119, 0.6325], ["Cl", "8f", 0.1729, 0.4226, 0.9461]], "relaxed_in": "r²SCAN+rVV10", "starting_structure": "a calculated one from the Alexandria database"}, "values": {"sites": {"Tl": {"Vzz_1e21_V_per_m2": 12.5, "asymmetry": 0.43}, "Zn": {"Vzz_1e21_V_per_m2": -1.41, "asymmetry": 0.65, "isotope": "67Zn", "quadrupole_coupling_size_MHz": 4.16, "highest_NQR_line_MHz": 1.17}, "Sn": {"Vzz_1e21_V_per_m2": -9.15, "asymmetry": 0.15}, "Cl1": {"Vzz_1e21_V_per_m2": -6.74, "asymmetry": 0.68, "Vzz_axis": "at 88° to its shortest bond (to Sn)", "isotope": "35Cl", "quadrupole_coupling_size_MHz": 13.3, "highest_NQR_line_MHz": 7.15}, "Cl2": {"Vzz_1e21_V_per_m2": 10.2, "asymmetry": 0.46, "Vzz_axis": "at 12° to its shortest bond (to Zn)", "isotope": "35Cl", "quadrupole_coupling_size_MHz": 20.2, "highest_NQR_line_MHz": 10.5}, "Cl3": {"Vzz_1e21_V_per_m2": 10.3, "asymmetry": 0.31, "Vzz_axis": "at 12° to its shortest bond (to Zn)", "isotope": "35Cl", "quadrupole_coupling_size_MHz": 20.3, "highest_NQR_line_MHz": 10.3}}}, "ground_state": {"method": "r²SCAN+rVV10", "program": "dft", "energy_above_hull_meV_per_atom": 54, "magnetic_order": "none"}, "notes_on_the_results": {"notes": ["By Löwdin's projections, Cl1's p orbital along the axis of Vzz holds 1.93 electrons, and the two across it 1.76 each on average; Cl2's p orbital along the axis of Vzz holds 1.77 electrons, and the two across it 1.89 each on average; Cl3's p orbital along the axis of Vzz holds 1.77 electrons, and the two across it 1.90 each on average. These counts move charge from anions to cations, so they compare only between sites with like neighbours, and to about 0.03 electron. In our tests an imbalance of under 0.2 electron followed the gradient poorly."]}, "run_times": {"this_property": ["r²SCAN+rVV10 single point with electric field gradients (16 atoms, 84 k-points): 18 s on 16 vCPUs (Intel Xeon).", "r²SCAN+rVV10 single point (16 atoms, 84 k-points): 18 s on 16 vCPUs (Intel Xeon).", "Together these used 9.6 vCPU-minutes."]}}